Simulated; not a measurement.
{"formula": "LiInAlBr5", "space_group": "C2/c", "property": "orbital make-up of the electronic states", "method": {"name": "r²SCAN+rVV10, with Löwdin's projections of the states", "program": "our DFT code", "known_error": "In our tests on 61 crystals, our DFT code and VASP agreed within 0.05 eV on a centre and 1 point on a share nine times in ten, but another choice of orbitals often changes a share by 10 to 60% of itself, and typically moves a centre by 0.1 eV, or by 0.3 for an early metal's d and 0.7 for a metal's p."}, "notes": ["Our DFT code projects the states on free atoms' orbitals, made orthogonal by Löwdin's method, and our own script averages over energy, so counts and shares are approximate.", "A shell's centre is the mean energy of the middle 80% of its filled states, over all its element's atoms, and its marks are the means around their 10% and 90% points. Its count includes its share of the bonds, so a formally empty shell has one too.", "Energies are from the valence-band top, and states are counted down to −17 eV. A shell may have gaps between its marks, so its centre is a mean and needn't be a level. Weight in a distant band can pull a mark far out, and the centre too.", "The shares of the highest filled and the lowest empty state are means over any states that are degenerate with them. Those within 0.3 eV can differ, since a flatter band nearby can outweigh that state.", "The rest of the states lies in shells that aren't named, such as most elements' outer s, or in no orbital, as between the atoms. Most metals' empty p shells aren't projected on, so their neighbours' counts and shares take in part of that weight.", "These states are calculated without spin–orbit coupling, which would split Br 4p and In 5p.", "The remaining notes are on the crystal's structure and ground state.", "The gap of a halide in r²SCAN+rVV10 is typically 25 to 35% too narrow, by our tests."], "values": {"filled_shells": {"In 5s": {"electrons_per_atom": 1.9, "centre_eV": -1.99, "lower_mark_eV": -4.3, "upper_mark_eV": -0.2}, "In 5p": {"electrons_per_atom": 0.8, "centre_eV": null, "lower_mark_eV": null, "upper_mark_eV": -1.0}, "Al 3p": {"electrons_per_atom": 1.5, "centre_eV": null, "lower_mark_eV": null, "upper_mark_eV": -2.9}, "Br 4p": {"electrons_per_atom": 5.4, "centre_eV": -2.4, "lower_mark_eV": -4.3, "upper_mark_eV": -1.1}}, "shares_within_0.3_eV_of_the_valence_band_top_percent": {"In 5s": 48, "Br 4p": 47, "In 5p": 4, "the rest": 2}, "shares_within_0.3_eV_of_the_conduction_band_bottom_percent": {"In 5p": 78, "Br 4p": 6, "Al 3p": 2, "the rest": 14}, "shares_of_the_highest_filled_state_percent": {"In 5s": 48, "Br 4p": 47, "In 5p": 4, "the rest": 1}, "shares_of_the_lowest_empty_state_percent": {"In 5p": 79, "Br 4p": 5, "Al 3p": 1, "the rest": 15}}, "structure": {"cell": {"a": 9.402, "b": 12.125, "c": 9.18, "beta": 111.19}, "sites": [["Li", "4a", 0, 0, 0], ["In", "4e", 0, 0.3148, 0.25], ["Al", "4e", 0, 0.6727, 0.25], ["Br", "4e", 0, 0.0714, 0.25], ["Br", "8f", 0.1235, 0.2157, 0.6267], ["Br", "8f", 0.1742, 0.4299, 0.945]], "relaxed_in": "r²SCAN+rVV10", "starting_structure": "a calculated one from the Alexandria database"}, "ground_state": {"method": "r²SCAN+rVV10", "program": "our DFT code", "energy_above_hull_meV_per_atom": 33, "magnetic_order": "none"}, "notes_on_the_results": {"notes": ["Part of In 5p lies far down, among the s bands, which pull its lower mark down to −14.7 eV, and can pull its centre too, which comes out at −4.19 eV, so neither is given as a value.", "Part of Al 3p lies far down, among the s bands, which pull its lower mark down to −14.9 eV, and can pull its centre too, which comes out at −7.35 eV, so neither is given as a value."]}, "run_times": {"this_property": ["Our DFT code, r²SCAN+rVV10 single point with density of states (16 atoms, 48 k-points, 448-point k-mesh for the density of states): 54 s on 16 vCPUs (Intel Xeon)."]}}